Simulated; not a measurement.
{"formula": "Y2Ni4InGe3", "space_group": "P-4m2", "property": "relaxed structure and formation energy", "method": {"name": "r²SCAN", "program": "dft", "known_error": "On alloys and other crystals with few anions or none in our tests, it missed measured formation enthalpies by 0.05 eV per atom and volumes by 1.5% on average. Its competing phases and elements may have used any of our builds. Put on one zero, their energies agreed within 0.13 meV per atom in nine of ten, but about one magnetic run in fifty ended in another state."}, "notes": ["A learned potential took the relaxation's first steps, and DFT finished it. No distortion of lower symmetry was looked for, except any that an order of spins or orbitals brings, so the crystal may be unstable against one.", "The hull is built from a list of measured and predicted phases of these elements, in the same method. Most of those were relaxed by a learned potential and then loosely by DFT, which in a few left the potential's cell as it was.", "In our tests the cohesive energies of 22 transition metals missed by 0.4 eV per atom on average, and a compound carries its elements' errors in proportion.", "The states at the Fermi level are averaged over about 0.1 eV.", "A label such as Ni1 counts that element's sites, in the structure's order.", "Our list of phases has no other structure of this formula, so none was compared."], "values": {"formation_energy_eV_per_atom": -0.628, "energy_above_hull_meV_per_atom": 24, "cohesive_energy_eV_per_atom": 4.72, "band_gap_eV": 0.0, "states_at_fermi_level_per_eV_per_atom": 0.53, "unenhanced_sommerfeld_coefficient_mJ_per_K2_per_mol_of_atoms": 1.26, "density_g_per_cm3": 7.49, "volume_Å3_per_atom": 16.52, "magnetic_order": "none", "dimensions_of_bonding": 3, "is_polar": false, "nearest_neighbours_Å": {"Ni–Ge": 2.3, "Ni–In": 2.5, "Y–Ge": 3.1}, "neighbours": {"Y": "6 Ge (4 at 3.10 and 2 at 3.31 Å), 8 Ni (4 at 3.10 and 4 at 3.12 Å) and 2 In at 3.31 Å [1 more Ge at 3.60 Å]", "Ni1 and Ni2": "4 Ge at 2.38 Å, 4 Ni at 2.88 Å and 4 Y at 3.12 Å", "Ni3": "3 Ge (1 at 2.30 and 2 at 2.50 Å), 2 In at 2.50 Å and 4 Y at 3.10 Å", "In": "4 Ni at 2.50 Å, 4 Ge at 2.88 Å and 4 Y at 3.31 Å [distorted cuboctahedron]", "Ge1": "4 Ni at 2.50 Å, 4 In at 2.88 Å and 4 Y at 3.31 Å [distorted cuboctahedron]", "Ge2": "5 Ni (1 at 2.30 and 4 at 2.38 Å) and 4 Y at 3.10 Å [1 more Y at 3.60 Å]"}, "shortest_distances_of_other_pairs_Å": {"Ge–Ge": 3.79}, "lowest_mixture_of_other_formulas": [{"formula": "YNi2Ge2", "space_group": "I4/mmm", "share_of_atoms": 0.5, "formation_energy_eV_per_atom": -0.717, "structure_is_from": "the Materials Project"}, {"formula": "YNiGe", "space_group": "Pnma", "share_of_atoms": 0.3, "formation_energy_eV_per_atom": -0.831, "structure_is_from": "the Materials Project"}, {"formula": "NiIn", "space_group": "P6/mmm", "share_of_atoms": 0.2, "formation_energy_eV_per_atom": -0.222, "structure_is_from": "the Materials Project"}], "energy_above_that_mixture_meV_per_atom": 24}, "structure": {"cell": {"a": 4.073, "c": 9.957}, "sites": [["Y", "2g", 0, 0.5, 0.238], ["Ni", "1a", 0, 0, 0], ["Ni", "1b", 0.5, 0.5, 0], ["Ni", "2g", 0, 0.5, 0.6457], ["In", "1c", 0.5, 0.5, 0.5], ["Ge", "1d", 0, 0, 0.5], ["Ge", "2g", 0, 0.5, 0.8767]], "relaxed_in": "r²SCAN", "before_relaxation": {"source": "a calculated one from the Alexandria database", "space_group": "P-4m2", "cell": {"a": 4.114, "c": 10.019}, "sites": [["Y", "2g", 0, 0.5, 0.2377], ["Ni", "1a", 0, 0, 0], ["Ni", "1b", 0.5, 0.5, 0], ["Ni", "2g", 0, 0.5, 0.647], ["In", "1c", 0.5, 0.5, 0.5], ["Ge", "1d", 0, 0, 0.5], ["Ge", "2g", 0, 0.5, 0.8781]]}}, "notes_on_the_results": {"notes": ["The formation energy is relative to hcp Y (ferromagnetic in r²SCAN, unlike the real metal; the moments lower that metal by about 40 meV per Y atom), ferromagnetic fcc Ni, tetragonal In and diamond Ge.", "No lower state came from starting with parallel or opposed spins."]}, "run_times": {"relaxation_and_ground_state": ["The learned potential PET-OMat, first guess at the structure, which DFT may not use (10 atoms): 7 s on 4 vCPUs (Intel Xeon).", "r²SCAN single point, 10 runs: from 12 s (10 atoms, 196 k-points, light settings) to 72 s (20 atoms, 98 k-points, spin-polarised, light settings) on 4 vCPUs (AMD EPYC), summing to 4.2 min.", "r²SCAN single point, 2 runs (20 atoms, spin-polarised, light settings): 32 s (108 k-points) and 37 s (128 k-points) on 16 vCPUs (AMD EPYC).", "r²SCAN relaxation, 2 runs (10 atoms): 13 s (256 k-points, 5 steps) and 15 s (576 k-points, 4 steps) on 16 vCPUs (AMD EPYC).", "r²SCAN single point with band energies (10 atoms, 256 k-points, bands at 148 k-points): 16 s on 16 vCPUs (AMD EPYC).", "Together these used 47 vCPU-minutes."]}}